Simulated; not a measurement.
{"title": "CH₃* + H* → CH₄(g), at two bonded surface atoms (In–CH₃ and Sb–H) on InSb(110)", "sort": "recombinative desorption", "process": "epitaxy on InSb from the vapour, or its doping, pretreatment or contamination", "equation": "CH₃* + H* → CH₄(g)", "surface": "InSb(110): unreconstructed, and the face of cleavage rather than the usual one of growth. It is clean but for the reacting site. The site is two bonded surface atoms (In and Sb), of which the first bears CH₃ and the second H. In the equation, * marks a group on the surface.", "series": [{"series": "recombinative desorption, as the crystal changes (reaction: CH₃* + H* → CH₄(g); face: (110); cover of the other sites: none; site: two bonded surface atoms)", "what_changes": "the crystal", "here": "InSb, at two bonded surface atoms (In–CH₃ and Sb–H)"}, {"series": "recombinative desorption, as the reaction changes (crystal: InSb; face: (110); cover of the other sites: none; site: two bonded surface atoms)", "what_changes": "the reaction", "here": "CH₃* + H* → CH₄(g), at two bonded surface atoms (In–CH₃ and Sb–H)"}, {"series": "recombinative desorption, as the site changes (reaction: CH₃* + H* → CH₄(g); crystal: InSb; face: (110); cover of the other sites: none)", "what_changes": "the site", "here": "at two bonded surface atoms (In–CH₃ and Sb–H)"}], "method": {"slab": "The slab has 5 atomic layers, and was built at the bulk's r²SCAN+rVV10 lattice constants. Its lowest layer is held, as is the underside's ending of H. The top's reconstruction and cover were chosen, and weren't tested against others. For this record DFT relaxed all but the 24 held atoms of the slab's 77 (In₃₀Sb₃₀CH₁₆), in a periodic cell of 13.83 by 13.04 Å at 90° (1.80 nm²) that is 27.5 Å high.", "dft": "Plane-wave PAW DFT in our DFT code, with a cutoff of 510 eV (around which the plane waves fade out), a 2×2 mesh of k-points shifted from Γ by 0.5 and 0.5 of a step, Gaussian smearing of 0.02 eV and a dipole correction. Each gas is one molecule in a box, at the same cutoff. Structures were converged on r²SCAN+rVV10's own forces, to 0.03 eV/Å unless a doubt says otherwise, by our optimiser, in which a learned potential only chooses the next point. Each energy is then a single point with a search for lower electronic states, magnetic ones included. The values in HSE06-D3(BJ), rev-vdW-DF2, RPBE and ωB97M-V are such single points on r²SCAN+rVV10's structures, and not those methods' own minima or saddles. RPBE has no dispersion term, so can put a state that dispersion binds, as it does a large adsorbed molecule, far too high.", "search": "Paths were searched with the potential PET-MAD (PET-MAD-S 1.6, learned from r²SCAN without spin), with D3(BJ) added. From 1 choice of reacting atoms it relaxed 97 poses with the bonds half made, tried to climb from 3 of them to saddles, and drove the bonds from 10 other starts, and found 6 paths, repeats included. One of the lowest paths was then tried in DFT. Each saddle has a negative curvature in DFT, and was followed down on both sides. A lower path, or another reaction altogether, may exist.", "zero_point_terms": "They are harmonic, from the vibrations of 11 atoms at and around the reacting bonds, with all the others held. Each is for r²SCAN+rVV10's own states, and needn't suit a method whose value is between others.", "warnings": "The optimiser's points go through the program's interface for dynamics, which can warn of a trajectory's energy whenever the search jumps to an unrelated structure. A real change of electronic state at a given structure shows against its single point, and is then listed as a doubt."}, "known_errors": ["This sort of step missed our check against measurements. Against 6 measured barriers to the desorption of H₂ from Si, Ge and diamond, and of HCl and HBr from Ge, with zero-point terms added and the lowest of our mechanisms for each, r²SCAN+rVV10 was off by 0.33 eV on average (15% of their mean size), and too high in 4. On the same structures the error was 0.34 eV (15%) in HSE06-D3(BJ), 0.43 eV (19%) in rev-vdW-DF2, 0.49 eV (21%) in RPBE. Of 8 differences over 0.3 eV between those cases, r²SCAN+rVV10 had the right sign in 8, and was off by 0.63 eV (39%) on average. Most of the references rest on desorption peaks with an assumed prefactor, and are uncertain by about 15%. The largest misses, on diamond, are each for one mechanism. ", "In 94 random steps of this kind, a second search with two to four times the tries found a path more than 0.1 eV lower, or one with no barrier, in 6, where barriers averaged 1.0 eV. Six slower ones hadn't ended, and neither search can find a mechanism that wasn't among its routes.", "On our structures, mostly of non-metals, VASP's single points repeated 133 of r²SCAN+rVV10's barriers to 0.008 eV on average (1% of their mean size), and 159 reaction energies to 0.012 eV (1%). A finer k-mesh moved such values by under 0.01 eV on average (under 1%), and by 0.17 eV at most.", "Energies are electronic ones, extrapolated to no smearing, with no zero-point, thermal or entropy terms and no spin–orbit coupling. They hold for this slab and coverage, and the slab's size wasn't varied for this case."], "reacting_bonds": {"site_and_mechanism": "the two groups join and leave", "bonds_to_form": ["C74–H73"], "bonds_to_break": ["In8–C74", "Sb4–H73"]}, "outcome": "One saddle was found on the path.", "values": [{"quantity": "barrier", "definition": "The energy of the saddle less that of the surface before the step. The path itself starts 0.29 eV above the latter, and no barrier between those two was calculated.", "eV": {"r²SCAN+rVV10": 1.31, "HSE06-D3(BJ)": 1.42, "rev-vdW-DF2": 1.23, "RPBE": 1.27, "ωB97M-V": 1.64}, "agreement": "The slab's 4 methods with dispersion span 0.41 eV, or 31% of r²SCAN+rVV10's value.", "zero_point_term_to_add_eV": {"r²SCAN+rVV10": -0.05}}, {"quantity": "reverse barrier", "definition": "The energy of the saddle less that of the path's end.", "eV": {"r²SCAN+rVV10": 2.2, "HSE06-D3(BJ)": 2.28, "rev-vdW-DF2": 2.15, "RPBE": 2.26, "ωB97M-V": 2.43}, "agreement": "The slab's 4 methods with dispersion span 0.28 eV, or 13% of r²SCAN+rVV10's value.", "zero_point_term_to_add_eV": {"r²SCAN+rVV10": -0.15}}, {"quantity": "reaction energy", "definition": "The energy of the products apart less that of the surface before the step. It's negative where the step releases energy. The surface after is the lowest of 2 relaxed forms.", "eV": {"r²SCAN+rVV10": -0.7, "HSE06-D3(BJ)": -0.63, "rev-vdW-DF2": -0.78, "RPBE": -1.1, "ωB97M-V": -0.57}, "agreement": "The slab's 4 methods with dispersion agree on the sign, and span 0.21 eV, or 30% of r²SCAN+rVV10's value. RPBE, without dispersion, has the same sign as r²SCAN+rVV10.", "zero_point_term_to_add_eV": {"r²SCAN+rVV10": 0.08}}, {"quantity": "reaction energy before anything leaves", "definition": "The energy of the path's end less that of the surface before the step.", "eV": {"r²SCAN+rVV10": -0.89, "HSE06-D3(BJ)": -0.86, "rev-vdW-DF2": -0.92, "RPBE": -0.99, "ωB97M-V": -0.8}, "agreement": "The slab's 4 methods with dispersion agree on the sign, and span 0.12 eV, or 13% of r²SCAN+rVV10's value. RPBE, without dispersion, has the same sign as r²SCAN+rVV10.", "zero_point_term_to_add_eV": {"r²SCAN+rVV10": 0.1}}, {"quantity": "desorption energy of what leaves", "definition": "The energy of the products apart less that of the path's end. It includes the surface's relaxation afterwards, and no barrier to it was searched for.", "eV": {"r²SCAN+rVV10": 0.19, "HSE06-D3(BJ)": 0.23, "rev-vdW-DF2": 0.14, "RPBE": -0.11, "ωB97M-V": 0.22}, "agreement": "The slab's 4 methods with dispersion agree on the sign, and span 0.09 eV, or 47% of r²SCAN+rVV10's value. RPBE, without dispersion, has the opposite sign to r²SCAN+rVV10.", "zero_point_term_to_add_eV": {"r²SCAN+rVV10": -0.02}}], "rate_constants": {"about": "log₁₀ of rates in s⁻¹ over one saddle at one site, by harmonic transition-state theory. Each takes its method's energies, and r²SCAN+rVV10's quantum vibrations of the atoms that the zero-point terms cover, with those under 50 cm⁻¹ raised to that. The spread is that of the methods with dispersion. It isn't the whole error, since tunnelling, other paths, anharmonic motion and the other atoms' entropy are left out. None is given where a barrier is too low for the theory, or from a molecule that the method binds by under 3kT. They haven't been checked against measurements, and aren't rates of growth or etching.", "tables": [{"of": "From the surface before the step over the saddle.", "rates": [{"celsius": 300, "log10_per_second": {"r²SCAN+rVV10": 1.6, "HSE06-D3(BJ)": 0.6, "rev-vdW-DF2": 2.3, "RPBE": 1.9, "ωB97M-V": -1.3}, "spread_in_decades": 3.6}, {"celsius": 400, "log10_per_second": {"r²SCAN+rVV10": 3.3, "HSE06-D3(BJ)": 2.4, "rev-vdW-DF2": 3.8, "RPBE": 3.5, "ωB97M-V": 0.8}, "spread_in_decades": 3.0}, {"celsius": 500, "log10_per_second": {"r²SCAN+rVV10": 4.5, "HSE06-D3(BJ)": 3.8, "rev-vdW-DF2": 5.0, "RPBE": 4.7, "ωB97M-V": 2.4}, "spread_in_decades": 2.6}]}, {"of": "Backwards from the path's end over the saddle. The molecule can desorb instead, so this doesn't rank gases by how readily they react.", "rates": [{"celsius": 300, "log10_per_second": {"r²SCAN+rVV10": -7.0, "HSE06-D3(BJ)": -7.7, "rev-vdW-DF2": null, "RPBE": null, "ωB97M-V": -9.1}}, {"celsius": 400, "log10_per_second": {"r²SCAN+rVV10": null, "HSE06-D3(BJ)": -4.9, "rev-vdW-DF2": null, "RPBE": null, "ωB97M-V": -6.1}}, {"celsius": 500, "log10_per_second": {"r²SCAN+rVV10": null, "HSE06-D3(BJ)": -2.9, "rev-vdW-DF2": null, "RPBE": null, "ωB97M-V": -3.9}}]}]}, "states": {"about": "All of these are r²SCAN+rVV10's, unless a key names another method. An atom's number is its place in the cell, and a bonded neighbour is any atom within about 1.3 times the sum of the covalent radii, which at a saddle can be a mere contact. Energies count from the surface before the step, with any arriving gas far away. An imaginary wavenumber is from DFT's curvature along a direction that the optimiser's model gave, so its size is a lower limit. Stiff vibrations are the harmonic ones above 1300 cm⁻¹, of the atoms around the reacting bonds alone. A slab's gap and edges are those of the whole thin slab at its k-points, surface states and underside included, so they aren't the material's own. Those points omit Γ, so they can overstate even the slab's gap, and serve only to compare states. Where a molecule has no bound empty level, its LUMO is a state of its box. The dipole is the whole cell's, and is positive where its positive end is on top.", "in_order": [{"state": "the surface before the step", "is": "a minimum", "energy_eV": 0.0, "lengths_Å": {"C74–H73": 4.65, "In8–C74": 2.17, "Sb4–H73": 1.71}, "stiff_vibrations_per_cm": [1444, 1445, 1930, 3028, 3123, 3133], "bonded_neighbours_Å": {"Sb4": "H73 1.71, In7 2.83, In16 2.84, In8 2.97", "In8": "C74 2.17, Sb5 2.83, Sb20 2.84, Sb4 2.97", "H73": "Sb4 1.71", "C74": "H75 1.09, H76 1.09, H77 1.09, In8 2.17"}, "bader_charges_e": {"Sb4": -0.09, "In8": 0.76, "H73": -0.29, "C74": -0.36}, "gap_eV": {"r²SCAN+rVV10": 1.49, "HSE06-D3(BJ)": 1.81}, "band_edges_from_the_vacuum_eV": {"r²SCAN+rVV10": {"highest_filled": -5.0, "lowest_empty": -3.51}, "HSE06-D3(BJ)": {"highest_filled": -5.14, "lowest_empty": -3.33}}, "dipole_e_Å": 0.28}, {"state": "the path's start", "is": "a minimum", "energy_eV": 0.29, "lengths_Å": {"C74–H73": 3.35, "In8–C74": 2.17, "Sb4–H73": 1.75}, "other_bonds_since_the_reactants": "In8–H73 formed"}, {"state": "the saddle", "is": "a saddle", "energy_eV": 1.31, "lengths_Å": {"C74–H73": 1.66, "In8–C74": 2.35, "Sb4–H73": 2.0}, "angles_deg": {"In8–C74–H73": 55, "Sb4–H73–C74": 164}, "imaginary_wavenumber_per_cm": 1140, "stiff_vibrations_per_cm": [1311, 1432, 1447, 2990, 3085, 3144], "bonded_neighbours_Å": {"Sb4": "H73 2.00, In7 2.81, In16 2.84, In8 3.22", "In8": "H73 1.94, C74 2.35, Sb20 2.77, Sb5 2.78, Sb4 3.22", "H73": "In8 1.94, Sb4 2.00", "C74": "H76 1.09, H75 1.09, H77 1.10, In8 2.35"}, "bader_charges_e": {"Sb4": -0.33, "In8": 0.69, "H73": -0.08, "C74": -0.36}, "gap_eV": {"r²SCAN+rVV10": 1.49, "HSE06-D3(BJ)": 1.8}, "dipole_e_Å": 0.29}, {"state": "the path's end", "is": "a minimum", "energy_eV": -0.89, "lengths_Å": {"C74–H73": 1.09, "In8–C74": 3.33, "Sb4–H73": 3.6}, "bonded_neighbours_Å": {"Sb4": "In7 2.81, In8 2.81, In16 2.84", "In8": "Sb20 2.80, Sb5 2.81, Sb4 2.81", "H73": "C74 1.09", "C74": "H76 1.09, H75 1.09, H77 1.09, H73 1.09"}, "bader_charges_e": {"Sb4": -0.42, "In8": 0.51, "H73": -0.01, "C74": -0.02}, "gap_eV": {"r²SCAN+rVV10": 1.45, "HSE06-D3(BJ)": 1.76}, "dipole_e_Å": 0.32}, {"state": "the surface after the step", "is": "a minimum", "bonded_neighbours_Å": {"Sb4": "In8 2.81, In7 2.81, In16 2.84", "In8": "Sb20 2.80, Sb5 2.81, Sb4 2.81"}, "bader_charges_e": {"Sb4": -0.42, "In8": 0.47}, "gap_eV": {"r²SCAN+rVV10": 1.44, "HSE06-D3(BJ)": 1.75}, "band_edges_from_the_vacuum_eV": {"r²SCAN+rVV10": {"highest_filled": -5.04, "lowest_empty": -3.59}, "HSE06-D3(BJ)": {"highest_filled": -5.16, "lowest_empty": -3.41}}, "dipole_e_Å": 0.25}, {"state": "the leaving gas", "is": "a molecule of CH₄", "lengths_Å": {"C74–H73": 1.09}, "bonded_neighbours_Å": {"H73": "C74 1.09", "C74": "H76 1.09, H77 1.09, H73 1.09, H75 1.09"}, "bader_charges_e": {"H73": -0.01, "C74": 0.02}, "homo_lumo_gap_eV": {"r²SCAN+rVV10": 9.74, "HSE06-D3(BJ)": 10.18}}]}, "structures": {"about": "Positions in Å of the reacting groups and the atoms that hold them, with the vacuum along +z. The slab is periodic in its plane, so two bonded atoms may be printed a cell apart. The minima and saddles are r²SCAN+rVV10's.", "the path's start": "Sb4 2.26 4.62 16.82; Sb5 6.91 4.54 16.95; In7 -0.13 5.91 16.08; In8 5.10 6.66 16.70; In16 2.26 3.16 14.37; Sb20 4.67 8.06 14.29; H73 3.16 5.85 15.96; C74 4.40 7.69 18.47; H75 3.41 8.11 18.28; H76 4.36 6.99 19.31; H77 5.09 8.50 18.70", "the saddle": "Sb4 2.27 4.52 16.97; Sb5 6.92 4.49 16.95; In7 -0.04 5.87 16.14; In8 4.89 6.27 16.31; In16 2.36 3.27 14.42; Sb20 4.58 8.06 14.22; H73 3.30 6.19 17.41; C74 4.10 7.39 18.21; H75 3.14 7.91 18.19; H76 4.22 6.82 19.13; H77 4.89 8.16 18.16", "the path's end": "Sb4 2.30 4.54 16.92; Sb5 6.92 4.55 16.92; In7 0.00 5.92 16.10; In8 4.61 5.94 16.12; In16 2.30 3.19 14.42; Sb20 4.61 8.07 14.30; H73 3.83 7.30 18.66; C74 4.72 7.91 18.81; H75 4.48 8.71 19.51; H76 5.52 7.30 19.22; H77 5.05 8.36 17.87"}, "run_times": ["relaxations with the learned potential PET-MAD and D3(BJ) (77 atoms): 34 s on 8 vCPUs (AMD EPYC).", "search for the step's paths with the learned potential PET-MAD and D3(BJ) (77 atoms): 1,235 s on 16 vCPUs (AMD EPYC).", "r²SCAN+rVV10 relaxation in our DFT code, with the learned potential PET-MAD choosing the steps, 3 runs (72 to 77 atoms): 118 to 122 s each on 16 vCPUs (AMD EPYC, Intel Xeon).", "r²SCAN+rVV10 single point in our DFT code, with a search for lower electronic states, 7 runs (72 to 77 atoms): 163 to 901 s each on 16 vCPUs (AMD EPYC, AMD EPYC 9755, Intel Xeon).", "r²SCAN+rVV10 search for saddles and their ends in our DFT code, with the learned potential PET-MAD choosing the steps (77 atoms): 1,484 s on 16 vCPUs (Intel Xeon).", "r²SCAN+rVV10 relaxation of a molecule in our DFT code, with the learned potential PET-MAD choosing the steps (5 atoms): 37 s on 8 vCPUs (Intel Xeon).", "r²SCAN+rVV10 single point of a molecule in our DFT code, with a search for lower electronic states (5 atoms): 26 s on 8 vCPUs (AMD EPYC 9755).", "rev-vdW-DF2 single point of a molecule in our DFT code, with a search for lower electronic states (5 atoms): 11 s on 8 vCPUs (AMD EPYC).", "RPBE single point of a molecule in our DFT code, with a search for lower electronic states (5 atoms): 6 s on 8 vCPUs (AMD EPYC 9755).", "HSE06-D3(BJ) single point of a molecule in our DFT code, with a search for lower electronic states (5 atoms): 12 s on 8 vCPUs (AMD EPYC).", "ωB97M-V single point of a molecule in our DFT code, with a search for lower electronic states (5 atoms): 31 s on 8 vCPUs (AMD EPYC).", "rev-vdW-DF2 single point in our DFT code, with a search for lower electronic states (77 atoms): 110 s on 16 vCPUs (AMD EPYC).", "RPBE single point in our DFT code, with a search for lower electronic states (77 atoms): 155 s on 16 vCPUs (AMD EPYC).", "HSE06-D3(BJ) single point in our DFT code, with a search for lower electronic states (77 atoms): 41 s on one H100.", "ωB97M-V single point in our DFT code, with a search for lower electronic states (77 atoms): 93 s on one H100.", "rev-vdW-DF2 single points on 3 structures in our DFT code, with a search for lower electronic states (77 atoms): 538 s on 16 vCPUs (AMD EPYC 9755).", "RPBE single points on 3 structures in our DFT code, with a search for lower electronic states (77 atoms): 307 s on 16 vCPUs (AMD EPYC).", "HSE06-D3(BJ) single points on 3 structures in our DFT code, with a search for lower electronic states (77 atoms): 80 s on one H100.", "ωB97M-V single points on 3 structures in our DFT code, with a search for lower electronic states (77 atoms): 290 s on one H100.", "r²SCAN+rVV10 force constants by finite differences in our DFT code, 4 runs (72 to 77 atoms): 979 to 2,528 s each on 16 vCPUs (AMD EPYC 9755, Intel Xeon 6975P-C).", "r²SCAN+rVV10 force constants by finite differences in our DFT code (5 atoms): 53 s on 8 vCPUs (AMD EPYC)."]}